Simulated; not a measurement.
{"property": "hyperfine couplings of a paramagnetic defect, as ESR and ENDOR would see them", "host": "silicon", "formula": "Si", "defect": "an interstitial Mn", "symbol": "Mn_i", "charge": 0, "spin_S": "3/2", "method": "Every coupling is calculated by DFT, and not measured, in the plane-wave PAW program VASP 6.6.1 (a patched build), with the tensors as in Szász, Hornos, Marsman and Gali (Phys. Rev. B 88, 075202). Each is under its method's name: the screened hybrid HSE06; DD-PBE0, an unscreened hybrid with a share of 1/ε∞ = 0.089 of exact exchange (with ε∞ from HSE06 in our DFT code); the meta-GGA r²SCAN; or the GGA PBEsol. With less exact exchange a trapped carrier tends to spread further. The cell has 216 sites, on r²SCAN's lattice from our DFT code, with the Γ point alone, a cutoff of 400 eV and the PAW files Mn_pv and Si_GW. The starting structure and the spin came from an earlier search over sites, shapes and spins, in r²SCAN and HSE06 in our DFT code. HSE06 relaxed it at that spin, aiming at forces under 0.05 eV/Å. Each method was then made self-consistent at that one structure and spin, from HSE06's orbitals. To show the one k-point's error, which is probably smaller in the hybrids, PBEsol was also run on a 2×2×2 Monkhorst–Pack mesh. The contact term includes VASP's perturbative term for the core's polarisation at Mn, which VASP finds with a GGA's potential in every method. It leaves out the frozen core's polarisation at Si. No zero-field splitting is given, since this method can't give one for spins on heavier atoms or on separate anions. The calculation is scalar-relativistic, with no spin–orbit coupling, and so has no g shift and no orbital term. It has no vibrations either. Nuclear spins, moments and abundances are from EasySpin's table, after Stone (IAEA INDC(NDS)-0658 and 0650).", "lab_check": "For transition-metal guests' own nuclei, the method missed its check against 28 measured couplings: HSE06's median error in a coupling's size was 39%, with 8 within 30%. DD-PBE0's was 39%, r²SCAN's 51% and PBEsol's 48%. Even the 16 d³ and d⁵ ions of V to Fe, which have little orbital moment, were all too small in size in HSE06, by 30 to 57%. The 5 d⁷ and d⁸ ions of Co, Ni and Cu, whose orbital term is left out, were all too large, by 15 to 216%. For nuclei other than transition-metal guests' own, the method passed its check against 73 measured couplings of 45 centres: HSE06's median error in a coupling's size was 7%, with 65 within 30%. DD-PBE0's was 7%, r²SCAN's 10% and PBEsol's 19%. HSE06's median error in 16 measured quadrupole couplings' sizes was 8%, and 58 of 71 centres had the point group of their source's model. Signs weren't checked, and many of the measured values were read from abstracts or from others' tables. Another 8 measured centres have no finished calculation.", "known_error": "In tests in HSE06 on a few centres, the largest coupling of the atom with the most spin changed by up to 7% in a cell twice as large (5 centres, in SiC, AlN, Si₃N₄ and HfO₂), by up to 3% with a higher cutoff and finer grids (9 centres), and by under 1% when relaxed further (10). In the first two of those tests, weaker couplings changed by up to 11% and 6%. All of those were at the Γ point. For five more centres in smaller cells of InGaZnO₄, In₂O₃ and ZnO, three of them at a mean-value point, the higher cutoff and finer grids changed none by over 4%. In narrower gaps the spin reaches further, and the errors are larger: for Se⁺ in Si, in PBEsol, 512 sites on a mesh changed the nearest Si's coupling by about 20%, and a weaker one by over a factor of two. Each PAW file was tested on a few small radicals or free ions, against all-electron X2C in PySCF in the same functional, with the coupling's operator by our own code. Each isotope below has VASP's error in a for the worst test with s-like spin, and for the worst with pure p or d spin, whose a comes from polarisation alone, where there was such a test. Those errors are percentages of the all-electron HSE06 value, and a positive one lies on the side away from zero. With p or d spin, much of r²SCAN's and PBEsol's difference from HSE06 in a is this error in the core's treatment, so b and the atoms' spins compare the functionals more fairly. The field gradients weren't tested in that way. Quadrupole couplings of B, Zn, Ga, Ge and In may be somewhat off. Searching 61 defects again, with three times the random moves, found a lower state at 7 of their 183 stable charges (4%).", "definitions": "Couplings are for H = S·A·I, with the state's whole spin S, and include the sign of the isotope's magnetic moment. The isotropic part a is the contact term. The axial part b is half of the dipolar principal value of largest size, so an axial tensor has a + 2b along its axis and a − b across it. At g = 2, 28.0 MHz splits a line by 1 mT. Vzz is the electric field gradient's principal value of largest size, and η is |Vxx − Vyy|/|Vzz|. In the methods other than HSE06, b and Vzz are from the principal values whose axes lie nearest to HSE06's. An atom's spin is the net spin, in electrons, of all the space that is nearer to it than to any other atom, so a vacancy's is shared among its neighbours. The parts by angular momentum are those within its PAW sphere, which misses much of a diffuse orbital and can take in some of a neighbour's. Places are in Å from the defect's middle. They and the axes are in the Cartesian frame of the primitive cell below. A small v is a vacancy.", "notes": ["Spin lies in the d shell of Mn. Except in high-spin d⁵ and octahedral d³, the missing orbital term can change its couplings by up to a factor of three, or even their sign."], "structure_in_HSE06": {"in_words": "One Mn lies between the sites, with 10 Si at 2.42 to 2.79 Å.", "atoms_as_element_x_y_z_spin": ["Mn 0.00 0.00 0.00 3.58", "Si 1.37 1.41 -1.41 0.02", "Si -1.42 1.42 1.37 0.02", "Si -1.42 -1.36 -1.42 0.02", "Si 1.44 -1.42 1.43 0.02", "Si 0.01 -2.70 0.01 -0.02", "Si 0.01 -0.01 2.71 -0.02", "Si 2.71 -0.01 0.01 -0.02", "Si -0.01 0.01 -2.78 -0.05", "Si -2.78 0.01 -0.01 -0.05", "Si -0.01 2.79 0.00 -0.05"]}, "spin_on_all_atoms_by_element": {"HSE06": {"Mn": 3.58, "Si": -0.58}, "DD-PBE0": {"Mn": 3.1, "Si": -0.1}, "r²SCAN": {"Mn": 3.19, "Si": -0.19}, "PBEsol": {"Mn": 2.73, "Si": 0.27}, "PBEsol on the mesh": {"Mn": 2.71, "Si": 0.29}}, "isotopes": {"⁵⁵Mn": {"I": "5/2", "γ/2π_MHz/T": 10.529, "Q_barn": 0.33, "natural_abundance_percent": 100.0, "tests_on_radicals": {"with pure d spin": {"all_electron_a_in_HSE06_MHz": -291, "VASP's_error_percent": {"HSE06": -9, "r²SCAN": 13, "PBEsol": 0}}}}, "²⁹Si": {"I": "1/2", "γ/2π_MHz/T": -8.465, "natural_abundance_percent": 4.6832, "tests_on_radicals": {"with s-like spin": {"all_electron_a_in_HSE06_MHz": -416, "VASP's_error_percent": {"HSE06": 1, "r²SCAN": -5, "PBEsol": 2}}, "with pure p spin": {"all_electron_a_in_HSE06_MHz": -145, "VASP's_error_percent": {"HSE06": 3, "r²SCAN": -15, "PBEsol": 8}}, "VASP's_error_in_b_in_HSE06_percent": -1}}}, "about_the_shells": "No symmetry was imposed on the runs. The approximate point group has those of the crystal's operations that keep the nearby atoms within 0.07 Å (0.2 Å in a flexible network, if its bonds match), and the main spins and their couplings within 15%, in HSE06 or on a mesh if one was run. Spins and tensors are averaged over it, since the supercell and its k-point often have less symmetry than the defect. Where they split like nuclei by more than that, the group found is too low. A shell is the nuclei of one element that lie about as far from the defect's middle and whose principal values match within about 5% of the largest, by symmetry or by chance. Its values are their mean, and its place, neighbours and axis are those of one of them. Only the defect's own atoms, those with the most spin and the most strongly coupled are given, and none that lies nearly as close to the defect's image in the next cell. The values are for one frozen structure, whose spin can be gathered on fewer atoms than ESR finds. A real centre that hops or tunnels between like distortions shows their average, and one on another of the host's sites may differ.", "approximate_point_group": "C3v", "shells": [{"nucleus": "⁵⁵Mn", "count": 1, "role": "the defect's own and the one with the most spin in HSE06", "place_Å": "0.00 0.00 0.00", "neighbours": "10 Si at 2.42 to 2.79 Å", "spin_on_each_atom": {"HSE06": 3.579, "DD-PBE0": 3.096, "r²SCAN": 3.189, "PBEsol": 2.728, "PBEsol on the mesh": 2.713}, "spin_in_its_sphere_in_HSE06": {"s": 0.021, "p": 0.021, "d": 3.477}, "isotropic_a_MHz": {"HSE06": -144, "DD-PBE0": -113, "r²SCAN": -78.8, "PBEsol": -97.0, "PBEsol on the mesh": -95.4}, "core's_part_of_a_in_HSE06_MHz": -290, "axial_b_MHz": {"HSE06": 8.52, "DD-PBE0": 11.6, "r²SCAN": 9.33, "PBEsol": 10.7, "PBEsol on the mesh": 13.1}, "principal_values_in_HSE06_MHz": [-152, -152, -127], "axis_of_b_in_HSE06": "0.58 -0.58 0.58", "quadrupole_coupling_eQVzz/h_MHz": {"HSE06": 21.1, "DD-PBE0": 24.8, "r²SCAN": 21.1, "PBEsol": 21.3, "PBEsol on the mesh": 25.9}, "η_in_HSE06": 0.0}, {"nucleus": "²⁹Si", "count": 3, "place_Å": "-1.42 -1.36 -1.42", "from_the_nearest_atom_with_the_most_spin_Å": 2.43, "neighbours": "4 Si at 2.34 to 2.42 Å and 1 Mn at 2.43 Å", "spin_on_each_atom": {"HSE06": 0.023, "DD-PBE0": 0.049, "r²SCAN": 0.05, "PBEsol": 0.07, "PBEsol on the mesh": 0.063}, "spin_in_its_sphere_in_HSE06": {"s": -0.008, "p": 0.014, "d": -0.002}, "isotropic_a_MHz": {"HSE06": 24.6, "DD-PBE0": 17.0, "r²SCAN": 13.9, "PBEsol": 13.1, "PBEsol on the mesh": 11.8}, "axial_b_MHz": {"HSE06": 1.98, "DD-PBE0": 1.8, "r²SCAN": 2.11, "PBEsol": 1.79, "PBEsol on the mesh": 1.64}, "principal_values_in_HSE06_MHz": [28.6, 22.7, 22.6], "axis_of_b_in_HSE06": "0.59 0.55 0.59"}, {"nucleus": "²⁹Si", "count": 1, "place_Å": "2.77 -2.77 2.77", "from_the_nearest_atom_with_the_most_spin_Å": 4.8, "neighbours": "4 Si at 2.32 to 2.35 Å", "spin_on_each_atom": {"HSE06": 0.006, "DD-PBE0": 0.014, "r²SCAN": 0.014, "PBEsol": 0.023, "PBEsol on the mesh": 0.02}, "spin_in_its_sphere_in_HSE06": {"s": 0.003, "p": 0.007, "d": -0.001}, "isotropic_a_MHz": {"HSE06": -7.71, "DD-PBE0": -8.1, "r²SCAN": -9.18, "PBEsol": -7.39, "PBEsol on the mesh": -8.76}, "axial_b_MHz": {"HSE06": -1.0, "DD-PBE0": -1.18, "r²SCAN": -1.22, "PBEsol": -1.49, "PBEsol on the mesh": -1.29}, "principal_values_in_HSE06_MHz": [-9.7, -6.71, -6.71], "axis_of_b_in_HSE06": "0.58 -0.58 0.58"}, {"nucleus": "²⁹Si", "count": 3, "place_Å": "0.01 -2.70 0.01", "from_the_nearest_atom_with_the_most_spin_Å": 2.7, "neighbours": "4 Si at 2.36 to 2.42 Å and 1 Mn at 2.70 Å", "spin_on_each_atom": {"HSE06": -0.022, "DD-PBE0": 0.001, "r²SCAN": -0.004, "PBEsol": 0.018, "PBEsol on the mesh": 0.017}, "spin_in_its_sphere_in_HSE06": {"s": 0.001, "d": -0.002}, "isotropic_a_MHz": {"HSE06": -4.47, "DD-PBE0": -2.57, "r²SCAN": -2.61, "PBEsol": -1.65, "PBEsol on the mesh": -2.15}, "axial_b_MHz": {"HSE06": -1.53, "DD-PBE0": -1.71, "r²SCAN": -1.78, "PBEsol": -1.87, "PBEsol on the mesh": -1.71}, "principal_values_in_HSE06_MHz": [-7.53, -3.01, -2.88], "axis_of_b_in_HSE06": "0.69 0.24 0.69"}, {"nucleus": "²⁹Si", "count": 1, "place_Å": "1.44 -1.42 1.43", "from_the_nearest_atom_with_the_most_spin_Å": 2.48, "neighbours": "4 Si at 2.32 to 2.38 Å and 1 Mn at 2.48 Å", "spin_on_each_atom": {"HSE06": 0.02, "DD-PBE0": 0.043, "r²SCAN": 0.042, "PBEsol": 0.066, "PBEsol on the mesh": 0.055}, "spin_in_its_sphere_in_HSE06": {"s": -0.002, "p": 0.013}, "isotropic_a_MHz": {"HSE06": 4.89, "DD-PBE0": 5.7, "r²SCAN": 2.23, "PBEsol": 4.16, "PBEsol on the mesh": 4.32}, "axial_b_MHz": {"HSE06": 1.27, "DD-PBE0": 1.41, "r²SCAN": 1.53, "PBEsol": 1.52, "PBEsol on the mesh": 1.3}, "principal_values_in_HSE06_MHz": [7.44, 3.62, 3.62], "axis_of_b_in_HSE06": "0.58 -0.58 0.58"}, {"nucleus": "²⁹Si", "count": 6, "place_Å": "1.36 -4.06 -1.37", "from_the_nearest_atom_with_the_most_spin_Å": 4.5, "neighbours": "4 Si at 2.35 to 2.36 Å", "spin_on_each_atom": {"HSE06": -0.005, "DD-PBE0": -0.001, "r²SCAN": -0.002, "PBEsol": 0.002, "PBEsol on the mesh": 0.003}, "spin_in_its_sphere_in_HSE06": {"s": -0.002}, "isotropic_a_MHz": {"HSE06": 6.12, "DD-PBE0": 3.07, "r²SCAN": 3.26, "PBEsol": 1.94, "PBEsol on the mesh": 0.14}, "axial_b_MHz": {"HSE06": -0.25, "DD-PBE0": -0.26, "r²SCAN": -0.26, "PBEsol": -0.28, "PBEsol on the mesh": -0.21}, "principal_values_in_HSE06_MHz": [6.45, 6.31, 5.62], "axis_of_b_in_HSE06": "-0.33 0.86 0.38"}, {"nucleus": "²⁹Si", "count": 3, "place_Å": "-2.78 0.01 -0.01", "from_the_nearest_atom_with_the_most_spin_Å": 2.78, "neighbours": "4 Si at 2.34 to 2.40 Å and 1 Mn at 2.78 Å", "spin_on_each_atom": {"HSE06": -0.047, "DD-PBE0": -0.028, "r²SCAN": -0.035, "PBEsol": -0.01, "PBEsol on the mesh": -0.012}, "spin_in_its_sphere_in_HSE06": {"s": 0.001, "p": -0.014}, "isotropic_a_MHz": {"HSE06": -4.07, "DD-PBE0": -2.91, "r²SCAN": -1.63, "PBEsol": -2.27, "PBEsol on the mesh": -2.66}, "axial_b_MHz": {"HSE06": 0.77, "DD-PBE0": 0.5, "r²SCAN": 0.63, "PBEsol": 0.22, "PBEsol on the mesh": 0.33}, "principal_values_in_HSE06_MHz": [-5.26, -4.43, -2.52], "axis_of_b_in_HSE06": "0.00 0.71 0.71"}, {"nucleus": "²⁹Si", "count": 3, "place_Å": "1.35 -4.09 4.10", "from_the_nearest_atom_with_the_most_spin_Å": 5.94, "neighbours": "4 Si at 2.35 to 2.36 Å", "spin_on_each_atom": {"HSE06": -0.002, "DD-PBE0": 0.001, "r²SCAN": 0.0, "PBEsol": 0.004, "PBEsol on the mesh": 0.002}, "spin_in_its_sphere_in_HSE06": {"s": -0.002, "p": 0.001}, "isotropic_a_MHz": {"HSE06": 4.97, "DD-PBE0": 3.29, "r²SCAN": 3.65, "PBEsol": 2.73, "PBEsol on the mesh": 1.99}, "axial_b_MHz": {"HSE06": -0.13, "DD-PBE0": -0.17, "r²SCAN": -0.18, "PBEsol": -0.28, "PBEsol on the mesh": -0.19}, "principal_values_in_HSE06_MHz": [5.12, 5.08, 4.71], "axis_of_b_in_HSE06": "0.19 0.69 -0.69"}], "agreement_between_methods": {"about": "Each is against HSE06. The overlap is 1 − Σ|s − s′|/Σ(|s| + |s′|) over all atoms, and is 1 where their spins are the same. The counts and the mean are over the shells above that have a principal value of 5 MHz or more in HSE06, and the mean is of the changes' sizes, in the principal value whose axis lies nearest to that of HSE06's largest.", "DD-PBE0": {"overlap_of_the_atoms'_spins": 0.88, "shells_with_the_same_sign_of_a": "8 of 8", "same_strongest_shell": true, "mean_change_in_the_largest_principal_value_percent": 25}, "r²SCAN": {"overlap_of_the_atoms'_spins": 0.91, "shells_with_the_same_sign_of_a": "8 of 8", "same_strongest_shell": true, "mean_change_in_the_largest_principal_value_percent": 33}, "PBEsol": {"overlap_of_the_atoms'_spins": 0.78, "shells_with_the_same_sign_of_a": "8 of 8", "same_strongest_shell": true, "mean_change_in_the_largest_principal_value_percent": 33}}, "host_crystal": {"space_group": "Fd-3m", "primitive_cell_Å": ["0.0000 2.7221 -2.7221", "-2.7221 -2.7221 0.0000", "0.0000 2.7221 2.7221"], "supercell_matrix": [[-3, -6, -3], [-3, 0, 3], [-3, 0, -3]], "nearest_image_Å": 16.3}, "run_times": ["a rough start in PBEsol or PBEsol+U, an HSE06 relaxation, and the couplings in HSE06 and then in the three other methods, and in PBEsol on a mesh, in VASP (217 atoms): 11,054 s on 32 vCPUs (Intel Xeon)."]}